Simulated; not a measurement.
{"formula": "C4H14Cl2N2OV", "space_group": "C2/c", "property": "orbital make-up of the electronic states", "method": {"name": "r²SCAN+rVV10, with Löwdin's projections of the states", "program": "our DFT code", "known_error": "In our tests on 61 crystals, our DFT code and VASP agreed within 0.05 eV on a centre and 1 point on a share nine times in ten, but another choice of orbitals often changes a share by 10 to 60% of itself, and typically moves a centre by 0.1 eV, or by 0.3 for an early metal's d and 0.7 for a metal's p."}, "notes": ["Our DFT code projects the states on free atoms' orbitals, made orthogonal by Löwdin's method, and our own script averages over energy, so counts and shares are approximate.", "A shell's centre is the mean energy of the middle 80% of its filled states, over all its element's atoms, and its marks are the means around their 10% and 90% points. Its count includes its share of the bonds, so a formally empty shell has one too.", "Energies are from the valence-band top, and states are counted down to −12 eV. A shell may have gaps between its marks, so its centre is a mean and needn't be a level. Weight in a distant band can pull a mark far out, and the centre too.", "The shares of the highest filled and the lowest empty state are means over any states that are degenerate with them. Those within 0.3 eV can differ, since a flatter band nearby can outweigh that state.", "The rest of the states lies in shells that aren't named, such as most elements' outer s, or in no orbital, as between the atoms. Most metals' empty p shells aren't projected on, so their neighbours' counts and shares take in part of that weight.", "The remaining notes are on the crystal's structure and ground state.", "Without a U, the gap in r²SCAN+rVV10 of a compound with moments on an open d shell can be several times too narrow.", "r²SCAN+rVV10 can choose the wrong magnetic order, or give one to a crystal that really has none."], "caution": "Some of these results are doubtful; see the notes after them.", "structure": {"cell": {"a": 16.529, "b": 9.438, "c": 6.486, "beta": 113}, "sites": [["N", "8f", 0.097, 0.2094, 0.1127], ["H", "8f", 0.0648, 0.4226, 0.0218], ["H", "8f", 0.0649, 0.1786, 0.9498], ["H", "8f", 0.1541, 0.0072, 0.1941], ["H", "8f", 0.1527, 0.3965, 0.2853], ["H", "8f", 0.1695, 0.3702, 0.0328], ["H", "8f", 0.2196, 0.1345, 0.1254], ["H", "8f", 0.2093, 0.144, 0.3871], ["V", "4e", 0, 0.172, 0.25], ["C", "8f", 0.1227, 0.359, 0.1131], ["C", "8f", 0.1749, 0.1175, 0.2107], ["O", "4e", 0, 0.0041, 0.25], ["Cl", "8f", 0.0973, 0.2656, 0.5818]], "relaxed_in": "r²SCAN+rVV10", "starting_structure": "a measured one from the Crystallography Open Database"}, "values": {"filled_shells": {"N 2p": {"electrons_per_atom": 3.6, "centre_eV": -5.86, "lower_mark_eV": -9.3, "upper_mark_eV": -2.4}, "H 1s": {"electrons_per_atom": 0.6, "centre_eV": -6.05, "lower_mark_eV": -10.9, "upper_mark_eV": -3.5}, "V 3d": {"electrons_per_atom": 3.2, "centre_eV": -3.0, "lower_mark_eV": -4.9, "upper_mark_eV": -0.1}, "C 2p": {"electrons_per_atom": 3.1, "centre_eV": -5.85, "lower_mark_eV": -8.0, "upper_mark_eV": -3.9}, "O 2p": {"electrons_per_atom": 4.6, "centre_eV": -3.96, "lower_mark_eV": -4.8, "upper_mark_eV": -2.9}, "Cl 3p": {"electrons_per_atom": 5.6, "centre_eV": -2.92, "lower_mark_eV": -4.2, "upper_mark_eV": -2.3}}, "shares_within_0.3_eV_of_the_valence_band_top_percent": {"V 3d": 81, "Cl 3p": 16, "H 1s": 1, "C 2p": 1, "the rest": 1}, "shares_within_0.3_eV_of_the_conduction_band_bottom_percent": {"V 3d": 68, "O 2p": 23, "Cl 3p": 3, "N 2p": 2, "H 1s": 1, "C 2p": 1, "the rest": 3}, "shares_of_the_highest_filled_state_percent": {"V 3d": 80, "Cl 3p": 17, "C 2p": 1, "N 2p": 1, "H 1s": 1, "the rest": 1}, "shares_of_the_lowest_empty_state_percent": {"V 3d": 68, "O 2p": 24, "N 2p": 2, "H 1s": 1, "C 2p": 1, "Cl 3p": 1, "the rest": 3}, "other_spins_edge_below_the_valence_band_top_eV": 1.88, "other_spins_edge_above_the_conduction_band_bottom_eV": 0.47, "top_and_bottom_have_opposite_spins": false}, "ground_state": {"method": "r²SCAN+rVV10", "program": "our DFT code", "energy_above_hull_meV_per_atom": 117, "magnetic_order": "ferromagnetic", "kind_of_order_is_decided_in_this_method": false}, "notes_on_the_results": {"notes": ["What a shell has below the lowest energy that is counted, as in the 2s bands of N, O and F, is left out, so its count can be short. That limit may run through a band here, so the marks and centres of H 1s may depend on it.", "The remaining notes are on the crystal's structure and ground state.", "Its volume ends 5% smaller than in the measured structure from which it began. The calculation leaves out thermal and zero-point expansion.", "The magnetic order is undecided, since the lowest states are too close to rank with confidence.", "The gap depends on the order: in r²SCAN+rVV10 and on the same k-points, another state, with opposed spins and no net moment, has a gap that is 0.12 eV wider."]}, "run_times": {"this_property": ["Our DFT code, r²SCAN+rVV10 single point with density of states (48 atoms, 80 k-points, 640-point k-mesh for the density of states, spin-polarised): 2.6 min on 16 vCPUs (AMD EPYC)."]}}